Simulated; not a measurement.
{"property": "formation energy and charge levels of a defect in a 2D semiconductor or insulator", "host": "monolayer SnS₂ (1T)", "formula": "SnS2", "defect": "vanadium (V) on a site of Sn", "symbol": "V_Sn", "series": ["Atoms on a site of Sn, in monolayer SnS₂, with what is put in changing", "Monolayers with V on the site of a cation, with the host changing"], "method": "Plane-wave PAW DFT in our DFT code, on a free-standing monolayer that repeats only in its plane, with no symmetry and no vibrations. r²SCAN+rVV10 made 73 rough relaxations in a cell of 36 sites at one k-point, from different sites, remade bonds, random moves and net spins, and from the lowest neutral shapes among 120 relaxations in the learned potential PET-MAD and in another. r²SCAN+rVV10 relaxed the lowest few at each charge in the main cell of 108 sites at Γ, and HSE06, which has no dispersion here, relaxed the lowest few of those, and each charge's shape at the next. r²SCAN+rVV10 also tried HSE06's lowest. rev-vdW-DF2 relaxed only r²SCAN+rVV10's lowest, or failing that HSE06's. Each of these three functionals has its own lattice, which is held. Forces were brought under 0.025 eV/Å. The charges from −2 to +2 were tried. The screened hybrid is a single point on HSE06's structure. It is r²SCAN with a share of exact exchange that follows the sheet's calculated screening, from 13% at short range to 100% at long range. Spin–orbit coupling is only in the values that name it, which are single points with any moment along the normal. Each listed charge's lowest state in the main cell was tested by our DFT code's search for lower electronic states. A charged cell is corrected to a lone defect by our own form of the dielectric-slab correction (after Komsa and others, Phys. Rev. X 4, 031044), with r²SCAN+rVV10's static polarisabilities and the far atoms' potentials.", "lab_check_and_known_error": "This kind missed its lab check for levels, sites and ionisation energies, and passed it for the type of doping. The levels were measured by tunnelling in Mo and W dichalcogenides on substrates, while these sheets are free, and are themselves uncertain by 0.1 to 0.35 eV. With spin–orbit shifts added, HSE06's one-electron levels missed 21 measured depths by 0.30 eV on average (14% of the gap, against a mark of 10%), mostly by being shallower, and ordered 87% of clearly different pairs rightly. Its charge transition levels missed 12 by 0.29 eV (15%), the screened hybrid's by 0.27 (14%), and both ordered only 55% rightly. HSE06 had the measured type of doping in 24 of 26 cases, and the site, shape or spin in 10 of 14, some of them measured on thicker crystals, and two hosts' ionisation energies missed by 3% on average. Before doubtful measurements were set aside those were 25 of 29, 10 of 15 and, for three hosts, 6%. No formation energy was checked against a measurement. In r²SCAN+rVV10, and mostly in Mo and W dichalcogenides, a cell about twice as large moved formation energies and levels by 0.02 eV on average (under 1% of the mean energy or gap), though a shallow carrier's can move by 0.2. In that functional VASP repeated 49 formation energies to 0.02 eV on average (0.7% of their mean size), and 99 levels to under 0.01 eV (0.3% of the gap). In 59 cases from across this kind, a search with three times the starts found an HSE06 state that was over 0.1 eV lower (4% of a typical gap) at 10 of 195 charges, by up to 0.85 eV, though at none in a Mo or W dichalcogenide.", "definitions": "A defect counts as named while its guests stay near their sites and no other atom leaves its own by most of a bond. Other defects of the same atoms, such as swaps, weren't searched in full. Charge transition levels are thermodynamic, between the lowest shapes and spins found at each charge, and include the weakly screened energy of charging a sheet in vacuum. Of the band gaps, only the screened hybrid's and G₀W₀'s have that energy too, so a level just beyond another method's edge (a negative depth) can be inside a free sheet's gap. The screened hybrid's depths can be a few tenths of an eV too large, as its gap is mostly wider than G₀W₀'s and lacks spin–orbit coupling. A substrate or a dielectric would narrow the gap, and make donors and acceptors shallower. A carrier spreads over the cell if its mean weight on the outer half of the atoms is over 60% of that on all. A charge that is only such a carrier isn't counted, and a method that doesn't hold a charge has no value for its levels. A defect that is positive at mid-gap acts as a donor, and one that is negative as an acceptor, while a neutral one may still be a deep trap. There two charges are given where a level lies within 0.1 eV, and a neutral defect's spread carrier counts as given up. The screening length is 2π times the in-plane polarisability. One-electron levels are Kohn–Sham eigenvalues above that method's valence band, aligned by the far atoms with no charge correction. They're among the ten bands on either side of the last filled one, less those that spread over the cell. Without spin or spin–orbit coupling each holds two electrons. HSE06's solid reservoirs have r²SCAN+rVV10's cells, which are scaled to its own minimum unless they hold layers, chains or molecules. In a limit that is rich in one of the host's elements, the monolayer sets the other's, and no further compound is considered. A method in which the monolayer is unstable against its elements has no such limits. Heights count from the bent sheet, and nearest atoms are in Å from the defect's middle, with z along the normal. Moments are Hirshfeld's. A small v is a vacancy.", "notes": ["HSE06 suits metals poorly, so its formation energies that rest on metallic vanadium are less sure, though the levels don't rest on that. In HSE06, r²SCAN+rVV10 and rev-vdW-DF2 that metal has a cohesion of about 3.5, 4.9 and 5.6 eV an atom.", "V_Sn(+1) is counted, in r²SCAN+rVV10 and the runs that start from it, with a net spin of 0 μB and another shape. There: One V lies 0.51 Å along the normal from a site of Sn, with 6 S at 2.21 (×3) and 2.61 (×3) Å.", "In the screened hybrid the charge +2 isn't listed as stable, since it's the lowest only at Fermi levels where the perfect sheet itself traps carriers, or within 0.05 eV of those.", "In the screened hybrid the charge -2 is stable over less than 0.15 eV, which is within the method's error."], "host_values": {"lattice_constants_Å": {"HSE06": [3.66], "r²SCAN+rVV10": [3.655], "rev-vdW-DF2": [3.683]}, "bonds_in_HSE06_Å": {"Sn–S": [2.56]}, "band_gap_eV": {"HSE06": 2.52, "screened hybrid": 3.58, "r²SCAN+rVV10": 1.95, "rev-vdW-DF2": 1.48, "r²SCAN+rVV10 with spin–orbit coupling": 1.96, "G₀W₀ from r²SCAN, on HSE06's structure": 3.38}, "valence_band_from_the_vacuum_eV": {"HSE06": -7.44, "screened hybrid": -8.03, "r²SCAN+rVV10": -7.11, "rev-vdW-DF2": -6.95, "r²SCAN+rVV10 with spin–orbit coupling": -7.11}, "static_screening_length_in_r²SCAN+rVV10_Å": 46.2, "carriers_trapped_by_the_perfect_sheet": {"about": "In the same cells and methods, the sheet with no defect was searched for a pair of holes or of electrons that traps itself, from joined atoms and broken bonds, and in HSE06 for a single carrier, from a few distortions. A positive depth means that they are lower trapped than in the band, and a negative one that the state is metastable. No barrier to trapping was calculated, and none of this was checked against a measurement.", "states": [{"carriers": "two holes", "structure_in_HSE06": "Of the host's atoms, these have drawn together: S–S from 3.66 to 2.11 Å. Of the host's atoms, these have drawn apart: S–Sn from 2.56 to 3.73 Å and S–Sn from 2.56 to 3.74 Å. The sheet bends by 0.2 Å across the cell.", "transition": "(+2/0)", "above_the_valence_band_eV": {"HSE06": 0.08, "screened hybrid": 0.51, "r²SCAN+rVV10": -0.37}}]}, "formation_energy_eV_per_formula_unit": {"HSE06": -1.36, "r²SCAN+rVV10": -1.38, "rev-vdW-DF2": -1.11}}, "formation_energy_when_neutral_eV": {"from non-magnetic bcc V and α-Sn": {"HSE06": -1.19, "r²SCAN+rVV10": -0.75, "rev-vdW-DF2": -0.62}, "on the two limits": "They are lower bounds, since a guest's own compounds with the host's elements may form first, which can raise them by several eV.", "Sn-rich, with V from non-magnetic bcc V": {"HSE06": -1.19, "r²SCAN+rVV10": -0.75, "rev-vdW-DF2": -0.62}, "S-rich, with V from non-magnetic bcc V": {"HSE06": -2.55, "r²SCAN+rVV10": -2.13, "rev-vdW-DF2": -1.73}}, "charge_with_the_Fermi_level_at_mid_gap": {"HSE06": "-1", "screened hybrid": "-1", "r²SCAN+rVV10": "0", "rev-vdW-DF2": "0"}, "charges_stable_within_the_gap": {"HSE06": [1, 0, -1], "screened hybrid": [1, 0, -1, -2]}, "charge_transition_levels": [{"transition": "(+2/+1)", "from_the_vacuum_eV": {"HSE06": -7.55, "screened hybrid": -7.61, "r²SCAN+rVV10": -7.43, "rev-vdW-DF2": -7.53, "r²SCAN+rVV10 with spin–orbit coupling": -7.42}, "above_the_valence_band_eV": {"HSE06": -0.11, "screened hybrid": 0.42, "r²SCAN+rVV10": -0.31, "rev-vdW-DF2": -0.58, "r²SCAN+rVV10 with spin–orbit coupling": -0.31}, "below_the_conduction_band_eV": {"HSE06": 2.63, "screened hybrid": 3.17, "r²SCAN+rVV10": 2.27, "rev-vdW-DF2": 2.07, "r²SCAN+rVV10 with spin–orbit coupling": 2.27}, "notes_on_the_results": {"caution": ["In HSE06 and the screened hybrid the perfect sheet's own level for trapped holes is deeper than this one or within 0.2 eV of it, so in this step the defect holds them little better, if at all. At the charge +1, r²SCAN+rVV10 has another shape or spin than HSE06, and rev-vdW-DF2 starts from that."]}}, {"transition": "(+1/0)", "caution": "Some of these results are doubtful; see the notes after them.", "from_the_vacuum_eV": {"HSE06": -6.36, "screened hybrid": -6.59, "r²SCAN+rVV10": -6.77, "rev-vdW-DF2": -6.48, "r²SCAN+rVV10 with spin–orbit coupling": -6.77}, "above_the_valence_band_eV": {"HSE06": 1.08, "screened hybrid": 1.43, "r²SCAN+rVV10": 0.34, "rev-vdW-DF2": 0.47, "r²SCAN+rVV10 with spin–orbit coupling": 0.34}, "below_the_conduction_band_eV": {"HSE06": 1.44, "screened hybrid": 2.15, "r²SCAN+rVV10": 1.61, "rev-vdW-DF2": 1.02, "r²SCAN+rVV10 with spin–orbit coupling": 1.61}, "notes_on_the_results": {"caution": ["At the charge +1, r²SCAN+rVV10 has another shape or spin than HSE06, and rev-vdW-DF2 starts from that."]}}, {"transition": "(0/-1)", "from_the_vacuum_eV": {"HSE06": -6.34, "screened hybrid": -6.37, "r²SCAN+rVV10": -6.02, "rev-vdW-DF2": -5.81, "r²SCAN+rVV10 with spin–orbit coupling": -6.02}, "above_the_valence_band_eV": {"HSE06": 1.1, "screened hybrid": 1.66, "r²SCAN+rVV10": 1.1, "rev-vdW-DF2": 1.13, "r²SCAN+rVV10 with spin–orbit coupling": 1.09}, "below_the_conduction_band_eV": {"HSE06": 1.42, "screened hybrid": 1.93, "r²SCAN+rVV10": 0.86, "rev-vdW-DF2": 0.35, "r²SCAN+rVV10 with spin–orbit coupling": 0.86}}, {"transition": "(-1/-2)", "from_the_vacuum_eV": {"HSE06": -4.37, "screened hybrid": -4.48, "r²SCAN+rVV10": -4.5, "rev-vdW-DF2": -4.69, "r²SCAN+rVV10 with spin–orbit coupling": -4.5}, "above_the_valence_band_eV": {"HSE06": 3.08, "screened hybrid": 3.54, "r²SCAN+rVV10": 2.61, "rev-vdW-DF2": 2.25, "r²SCAN+rVV10 with spin–orbit coupling": 2.61}, "below_the_conduction_band_eV": {"HSE06": -0.55, "screened hybrid": 0.04, "r²SCAN+rVV10": -0.66, "rev-vdW-DF2": -0.77, "r²SCAN+rVV10 with spin–orbit coupling": -0.65}}], "agreement_of_the_methods": "HSE06, r²SCAN+rVV10 and rev-vdW-DF2 agree on the sign of the formation energy from the elements, and span 0.57 eV, or 48% of the largest. HSE06, screened hybrid, r²SCAN+rVV10 and rev-vdW-DF2 disagree on its charge at mid-gap. From the vacuum, the 4 functionals' (+2/+1) levels span 0.18 eV, or 7% of HSE06's gap. From the vacuum, the 4 functionals' (+1/0) levels span 0.41 eV, or 16% of HSE06's gap. From the vacuum, the 4 functionals' (0/-1) levels span 0.56 eV, or 22% of HSE06's gap. From the vacuum, the 4 functionals' (-1/-2) levels span 0.32 eV, or 13% of HSE06's gap.", "states": [{"charge": 2, "method": "HSE06", "net_spin_μB": 1, "structure": "One S lies 0.26 Å outwards and 1.02 Å sideways from a site of S, with 1 S at 2.03 Å and 1 V at 2.34 Å. From it, that site's other neighbours are 2 Sn at 3.05 and 3.80 Å. One V lies 0.13 Å along the normal and 0.09 Å sideways from a site of Sn, with 6 S at 2.24, 2.33 (×2), 2.41, 2.47 and 2.49 Å. Those two sites are 2.57 Å apart. Of the host's atoms, these have drawn apart: S–Sn from 2.56 to 3.48 Å.", "largest_moments_μB": ["V 1.09", "S -0.06"], "Bader_charges_e": ["S -0.38", "V +1.67"], "one_electron_levels_in_the_gap_eV": {"HSE06": ["0.07: up, filled, 92% on S, 7% on Sn", "1.78: up, empty, 51% on V, 35% on S, 13% on Sn", "1.99: up, empty, 53% on V, 36% on S, 10% on Sn", "0.04: down, filled, 92% on S, 7% on Sn", "2.18: down, empty, 49% on S, 26% on V, 25% on Sn", "2.31: down, empty, 55% on S, 29% on Sn, 16% on V"], "r²SCAN+rVV10 with spin–orbit coupling": ["0.01 (×2): filled", "0.21: filled", "0.98: empty", "1.25: empty", "1.49: empty", "1.68: empty", "1.91: empty"]}, "charge_correction_eV": 2.37, "nearest_atoms": ["S 0.27 0.67 1.67", "V -0.27 -0.67 -0.16", "S 1.34 -1.06 1.59", "S -0.10 -2.53 -1.40", "S -1.95 0.49 -1.31", "S -2.00 -1.62 1.33", "S 1.53 0.47 -1.44", "Sn 1.74 2.61 -0.16", "Sn -2.29 2.72 -0.23", "S 3.49 1.65 1.40", "S -0.25 3.56 -1.42", "S 1.57 4.60 1.40", "S -3.84 1.59 1.39", "S -2.09 4.62 1.40", "Sn -2.17 -3.77 0.07", "Sn -3.91 -0.60 0.02", "Sn 3.43 -0.47 -0.02", "Sn 1.61 -3.99 -0.28"], "next_states_found": [{"higher_by_eV": {"HSE06": 0.0}, "net_spin_μB": 1, "structure": "One S lies 0.52 Å outwards and 1.33 Å sideways from a site of S, with 1 S at 2.02 Å and 1 V at 2.25 Å. From it, that site's other neighbours are 2 Sn at 3.51 and 4.20 Å. One V lies 0.09 Å along the normal and 0.07 Å sideways from a site of Sn, with 6 S at 2.25, 2.34 (×2), 2.43, 2.46 and 2.48 Å. Those two sites are 2.57 Å apart. Of the host's atoms, these have drawn apart: S–Sn from 2.56 to 3.31 Å."}, {"higher_by_eV": {"HSE06": 0.29}, "net_spin_μB": 3, "structure": "One S lies 0.77 Å beyond the sheet's outer plane of atoms, with 1 S at 1.96 Å and 1 V at 2.42 Å. One V lies 0.07 Å along the normal and 0.13 Å sideways from a site of Sn, with 6 S at 2.38, 2.40, 2.42, 2.46 (×2) and 2.50 Å. A site of S is empty, and around it Sn–Sn is 4.08 Å, against 3.66 Å in the perfect sheet. Those two sites are 2.56 Å apart. Of the host's atoms, these have drawn apart: S–Sn from 2.56 to 3.05 Å and S–Sn from 2.56 to 3.38 Å."}]}, {"charge": 1, "method": "HSE06", "net_spin_μB": 2, "structure": "One V lies 0.14 Å along the normal from a site of Sn, with 6 S at 2.39 (×2), 2.44 (×2) and 2.50 (×2) Å. Of the host's atoms, these have drawn together: S–S from 3.66 to 2.05 Å. Of the host's atoms, these have drawn apart: S–Sn from 2.56 to 3.66 Å and S–Sn from 2.56 to 3.67 Å.", "largest_moments_μB": ["V 1.87"], "Bader_charges_e": ["V +1.56"], "one_electron_levels_in_the_gap_eV": {"HSE06": ["0.07: up, filled, 82% on S, 11% on V, 7% on Sn", "0.14 (×2): up, filled, 66% on S, 27% on V, 8% on Sn", "0.09: down, filled, 92% on S, 7% on Sn"], "r²SCAN+rVV10 with spin–orbit coupling": ["1.14 (×4): empty", "1.48 (×2): empty"]}, "charge_correction_eV": 0.59, "nearest_atoms": ["V 0.00 0.00 -0.19", "S 0.55 1.50 1.65", "S 1.57 -0.28 1.65", "S 0.09 -2.04 -1.44", "S -1.72 1.09 -1.44", "S -1.75 -1.01 1.28", "S 1.88 1.08 -1.45", "Sn -1.82 -3.12 -0.06", "Sn -3.61 -0.01 -0.06", "Sn 3.70 0.15 0.01", "Sn 1.98 3.13 0.01", "Sn -2.00 3.28 -0.29", "Sn 1.84 -3.38 -0.29"], "next_states_found": [{"higher_by_eV": {"HSE06": 0.8}, "net_spin_μB": 0, "structure": "One V lies 0.51 Å along the normal from a site of Sn, with 6 S at 2.19 (×3) and 2.60 (×3) Å."}, {"higher_by_eV": {"HSE06": 0.94}, "net_spin_μB": 2, "structure": "One V lies 0.22 Å along the normal and 0.32 Å sideways from a site of Sn, with 6 S at 2.14, 2.41 (×2), 2.43, 2.49 and 2.58 Å and 1 Sn at 3.43 Å. Around a taken site of Sn, S–S has closed from 3.59 to 2.95 Å."}]}, {"charge": 0, "method": "HSE06", "net_spin_μB": 1, "structure": "One V lies 0.22 Å along the normal and 0.10 Å sideways from a site of Sn, with 6 S at 2.27, 2.39 (×2), 2.48 (×2) and 2.57 Å.", "largest_moments_μB": ["V 1.10", "S -0.05"], "Bader_charges_e": ["V +1.73"], "one_electron_levels_in_the_gap_eV": {"HSE06": ["1.77: up, empty, 54% on V, 33% on S, 13% on Sn", "2.04: up, empty, 64% on V, 29% on S, 7% on Sn", "2.22: down, empty, 46% on S, 30% on V, 24% on Sn"], "r²SCAN+rVV10 with spin–orbit coupling": ["0.35: filled", "1.05: empty", "1.29: empty", "1.59: empty"]}, "nearest_atoms": ["V 0.00 0.00 -0.24", "S 0.00 -1.89 -1.50", "S 0.00 2.03 1.34", "S 1.70 -0.88 1.34", "S -1.70 -0.88 1.34", "S 1.76 1.10 -1.44", "S -1.76 1.10 -1.44", "Sn 1.85 -3.03 0.03", "Sn -1.85 -3.03 0.03", "Sn -1.79 3.23 0.02", "Sn 1.79 3.23 0.02", "Sn -3.62 0.10 -0.02", "Sn 3.62 0.10 -0.02"], "next_states_found": [{"higher_by_eV": {"HSE06": 0.39}, "net_spin_μB": 3, "structure": "One V lies 0.17 Å sideways from a site of Sn, with 6 S at 2.42 (×2), 2.45 (×2) and 2.49 (×2) Å and 1 Sn at 3.50 Å. Around a taken site of Sn, S–S has closed from 3.59 to 3.04 Å."}, {"higher_by_eV": {"HSE06": 1.02}, "net_spin_μB": 1, "structure": "One V lies 0.15 Å along the normal from a site of Sn, with 6 S at 2.39 (×2), 2.43 (×2) and 2.49 (×2) Å. Of the host's atoms, these have drawn together: S–S from 3.66 to 2.05 Å. Of the host's atoms, these have drawn apart: S–Sn from 2.56 to 3.64 Å and S–Sn from 2.56 to 3.65 Å. Its moments are opposed (a broken-symmetry state), so this isn't a true gap between multiplets."}]}, {"charge": -1, "method": "HSE06", "net_spin_μB": 2, "structure": "One V lies on a site of Sn, with 6 S at 2.48 Å.", "largest_moments_μB": ["V 1.86"], "Bader_charges_e": ["V +1.62"], "one_electron_levels_in_the_gap_eV": {"HSE06": ["0.08: up, filled, 94% on S", "0.13: up, filled, 92% on S, 7% on Sn", "0.18 (×2): up, filled, 61% on S, 31% on V, 7% on Sn", "0.03: down, filled, 94% on S"], "r²SCAN+rVV10 with spin–orbit coupling": ["0.07 (×4): filled", "0.11 (×2): filled", "0.14 (×3): filled", "0.72 (×2): filled", "1.77: empty"]}, "charge_correction_eV": 0.61, "nearest_atoms": ["V 0.00 0.00 0.00", "S 0.00 2.05 1.41", "S 1.77 1.02 -1.41", "S 1.77 -1.02 1.41", "S 0.00 -2.05 -1.41", "S -1.77 1.02 -1.41", "S -1.77 -1.02 1.41", "Sn -1.80 3.12 0.00", "Sn -3.60 0.00 0.00", "Sn 1.80 -3.12 0.00", "Sn 3.60 0.00 0.00", "Sn 1.80 3.12 0.00", "Sn -1.80 -3.12 0.00"]}, {"charge": -2, "method": "HSE06", "net_spin_μB": 3, "structure": "One V lies on a site of Sn, with 6 S at 2.52 Å.", "largest_moments_μB": ["V 2.48"], "Bader_charges_e": ["V +1.40"], "one_electron_levels_in_the_gap_eV": {"HSE06": ["0.14 (×2): up, filled, 92% on S, 8% on Sn", "0.16 (×2): up, filled, 92% on S, 8% on Sn", "0.24 (×3): up, filled, 92% on S, 6% on Sn", "1.32: up, filled, 74% on V, 22% on S", "1.38 (×2): up, filled, 69% on V, 23% on S, 8% on Sn", "0.15 (×4): down, filled, 92% on S, 8% on Sn", "0.22 (×3): down, filled, 93% on S, 6% on Sn"], "r²SCAN+rVV10 with spin–orbit coupling": ["0.14 (×6): filled", "0.21 (×3): filled", "0.23: filled", "0.27 (×2): filled", "1.46 (×2): filled", "1.59: filled"]}, "charge_correction_eV": 2.43, "nearest_atoms": ["V 0.00 0.00 0.00", "S 0.00 -2.08 -1.42", "S -1.80 1.04 -1.42", "S 0.00 2.08 1.43", "S 1.80 -1.04 1.43", "S 1.80 1.04 -1.43", "S -1.80 -1.04 1.43", "Sn -1.79 3.09 0.00", "Sn 1.79 -3.10 0.00", "Sn -3.57 0.00 0.01", "Sn 3.58 0.00 0.00", "Sn -1.79 -3.10 0.00", "Sn 1.79 3.10 0.00"]}], "lowest_neutral_shapes_of_the_search": [{"method": "r²SCAN+rVV10, roughly, in the small cell", "above_the_lowest_eV": 0.0, "net_spin_μB": 1, "structure": "One V lies 0.26 Å along the normal and 0.08 Å sideways from a site of Sn, with 6 S at 2.31, 2.33, 2.39, 2.47, 2.55 and 2.58 Å."}, {"method": "r²SCAN+rVV10, roughly, in the small cell", "above_the_lowest_eV": 1.22, "net_spin_μB": 3, "structure": "One V lies on a site of Sn, with 6 S at 2.45 (×4), 2.46 and 2.50 Å. Of the host's atoms, these have drawn together: S–S from 3.66 to 2.08 Å. Of the host's atoms, these have drawn apart: S–Sn from 2.57 to 3.70 Å (×2)."}], "run_times": ["r²SCAN+rVV10 single point in our DFT code (36 atoms): 12 s on 4 vCPUs (AMD EPYC).", "r²SCAN+rVV10 rough relaxations of the search, up to eight in turn, in our DFT code, 18 runs (36 atoms): 27 to 953 s each on 4 vCPUs (AMD EPYC 9755).", "relaxations with a learned potential, and not DFT (36 atoms): 7 s on one shared H100.", "relaxations with the learned potential PET-MAD, and not DFT (36 atoms): 92 s on 16 vCPUs (AMD EPYC).", "r²SCAN+rVV10 single point in our DFT code, 7 runs (108 atoms): 27 to 158 s each on 16 vCPUs (AMD EPYC, Intel Xeon 6975P-C).", "r²SCAN+rVV10 relaxation in our DFT code, 11 runs (108 atoms): 143 to 320 s each on 16 vCPUs (AMD EPYC 9755, Intel Xeon 6975P-C).", "HSE06 single point in our DFT code (108 atoms): 14 s on one H100.", "HSE06 relaxation in our DFT code, 17 runs (108 atoms): 15 to 46 s each on one H100.", "HSE06 search for a lower electronic state in our DFT code, 6 runs (108 atoms): 34 to 48 s each on one H100.", "r²SCAN+rVV10 search for a lower electronic state in our DFT code, 6 runs (108 atoms): 348 to 624 s each on 16 vCPUs (AMD EPYC 9755, Intel Xeon 6975P-C).", "screened hybrid single point in our DFT code (108 atoms): 26 s on one H200.", "screened hybrid single point with a search for a lower electronic state in our DFT code, 5 runs (108 atoms): 78 to 115 s each on one H100.", "rev-vdW-DF2 single point in our DFT code (108 atoms): 23 s on 16 vCPUs (AMD EPYC).", "rev-vdW-DF2 relaxation with a search for a lower electronic state in our DFT code, 5 runs (108 atoms): 111 to 307 s each on 16 vCPUs (AMD EPYC 9755, Intel Xeon 6975P-C, Intel Xeon Platinum 8488C).", "r²SCAN+rVV10 spin–orbit single point in our DFT code (108 atoms): 13 s on one H200.", "r²SCAN+rVV10 spin–orbit single point with a search for a lower electronic state in our DFT code, 5 runs (108 atoms): 25 to 39 s each on one H100."]}